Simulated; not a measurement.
{"property": "hyperfine couplings of a paramagnetic defect, as ESR and ENDOR would see them", "host": "α-Al₂O₃", "formula": "Al2O3", "defect": "Hf on a site of Al next to Y on a site of Al", "symbol": "Hf_Al–Y_Al", "charge": 0, "spin_S": "1/2", "method": "Every coupling is calculated by DFT, and not measured, in the plane-wave PAW program VASP 6.6.1 (a patched build), with the tensors as in Szász, Hornos, Marsman and Gali (Phys. Rev. B 88, 075202). Each is under its method's name: the screened hybrid HSE06; DD-PBE0, an unscreened hybrid with a share of 1/ε∞ = 0.322 of exact exchange (with ε∞ from r²SCAN in our DFT code); the meta-GGA r²SCAN; or the GGA PBEsol. With less exact exchange a trapped carrier tends to spread further. The cell has 190 sites, on r²SCAN's lattice from our DFT code, with the Γ point alone, a cutoff of 400 eV and the PAW files Al_GW, Hf_sv, O and Y_sv. The starting structure and the spin came from an earlier search over sites, shapes and spins, in r²SCAN and HSE06 in our DFT code. HSE06 relaxed it at that spin, aiming at forces under 0.05 eV/Å. Each method was then made self-consistent at that one structure and spin, from HSE06's orbitals. The contact term includes VASP's perturbative term for the core's polarisation at O, which VASP finds with a GGA's potential in every method. It leaves out the frozen core's polarisation at Al, Hf and Y. No quadrupole coupling is given for Hf, as the field gradient there depends too much on the PAW file or on spin–orbit coupling. The calculation is scalar-relativistic, with no spin–orbit coupling, and so has no g shift and no orbital term. It has no vibrations either. Nuclear spins, moments and abundances are from EasySpin's table, after Stone (IAEA INDC(NDS)-0658 and 0650).", "lab_check": "Couplings of a host's own d metal, or of a guest like it, with spin in its d shell are hardly checked, and may be as poor as those of other transition metals. For transition-metal guests' own nuclei, the method missed its check against 28 measured couplings: HSE06's median error in a coupling's size was 39%, with 8 within 30%. DD-PBE0's was 39%, r²SCAN's 51% and PBEsol's 48%. Even the 16 d³ and d⁵ ions of V to Fe, which have little orbital moment, were all too small in size in HSE06, by 30 to 57%. The 5 d⁷ and d⁸ ions of Co, Ni and Cu, whose orbital term is left out, were all too large, by 15 to 216%. For nuclei other than transition-metal guests' own, the method passed its check against 73 measured couplings of 45 centres: HSE06's median error in a coupling's size was 7%, with 65 within 30%. DD-PBE0's was 7%, r²SCAN's 10% and PBEsol's 19%. HSE06's median error in 16 measured quadrupole couplings' sizes was 8%, and 58 of 71 centres had the point group of their source's model. Signs weren't checked, and many of the measured values were read from abstracts or from others' tables. Another 8 measured centres have no finished calculation.", "known_error": "In tests in HSE06 on a few centres, the largest coupling of the atom with the most spin changed by up to 7% in a cell twice as large (5 centres, in SiC, AlN, Si₃N₄ and HfO₂), by up to 3% with a higher cutoff and finer grids (9 centres), and by under 1% when relaxed further (10). In the first two of those tests, weaker couplings changed by up to 11% and 6%. All of those were at the Γ point. For five more centres in smaller cells of InGaZnO₄, In₂O₃ and ZnO, three of them at a mean-value point, the higher cutoff and finer grids changed none by over 4%. In narrower gaps the spin reaches further, and the errors are larger: for Se⁺ in Si, in PBEsol, 512 sites on a mesh changed the nearest Si's coupling by about 20%, and a weaker one by over a factor of two. Each PAW file was tested on a few small radicals or free ions, against all-electron X2C in PySCF in the same functional, with the coupling's operator by our own code. Each isotope below has VASP's error in a for the worst test with s-like spin, and for the worst with pure p or d spin, whose a comes from polarisation alone, where there was such a test. Those errors are percentages of the all-electron HSE06 value, and a positive one lies on the side away from zero. With p or d spin, much of r²SCAN's and PBEsol's difference from HSE06 in a is this error in the core's treatment, so b and the atoms' spins compare the functionals more fairly. The field gradients weren't tested in that way. Quadrupole couplings of B, Zn, Ga, Ge and In may be somewhat off. Searching 61 defects again, with three times the random moves, found a lower state at 7 of their 183 stable charges (4%).", "definitions": "Couplings are for H = S·A·I, with the state's whole spin S, and include the sign of the isotope's magnetic moment. The isotropic part a is the contact term. The axial part b is half of the dipolar principal value of largest size, so an axial tensor has a + 2b along its axis and a − b across it. At g = 2, 28.0 MHz splits a line by 1 mT. Vzz is the electric field gradient's principal value of largest size, and η is |Vxx − Vyy|/|Vzz|. In the methods other than HSE06, b and Vzz are from the principal values whose axes lie nearest to HSE06's. An atom's spin is the net spin, in electrons, of all the space that is nearer to it than to any other atom, so a vacancy's is shared among its neighbours. The parts by angular momentum are those within its PAW sphere, which misses much of a diffuse orbital and can take in some of a neighbour's. Places are in Å from the defect's middle. They and the axes are in the Cartesian frame of the primitive cell below. A small v is a vacancy.", "notes": ["Spin lies in the d shell of Hf and Y. Except in high-spin d⁵ and octahedral d³, the missing orbital term can change its couplings by up to a factor of three, or even their sign.", "The quadrupole coupling of Al may be somewhat too small, through its PAW file."], "structure_in_HSE06": {"in_words": "One Hf lies on a 6-fold site of Al, with 6 O at 2.04 to 2.14 Å. One Y lies on a 6-fold site of Al, with 6 O at 2.09 to 2.28 Å. Those two atoms are 2.82 Å apart.", "atoms_as_element_x_y_z_spin": ["Hf 0.00 0.00 1.41 0.52", "Y 0.00 0.00 -1.41 0.16", "O -1.03 -1.53 2.28 0.03", "O 1.84 -0.13 2.28 0.03", "O -0.81 1.66 2.28 0.03", "O -0.87 -1.75 -2.13 0.01", "O -1.09 1.63 -2.13 0.01", "O 1.95 0.13 -2.13 0.01", "O 0.86 1.46 0.11 0.05", "O -1.70 0.02 0.11 0.05", "O 0.83 -1.48 0.11 0.05"]}, "spin_on_all_atoms_by_element": {"HSE06": {"Al": 0.02, "Hf": 0.52, "O": 0.3, "Y": 0.16}, "DD-PBE0": {"Al": 0.02, "Hf": 0.54, "O": 0.29, "Y": 0.15}, "r²SCAN": {"Al": 0.02, "Hf": 0.51, "O": 0.3, "Y": 0.17}, "PBEsol": {"Al": 0.03, "Hf": 0.46, "O": 0.32, "Y": 0.18}}, "isotopes": {"¹⁷⁷Hf": {"I": "7/2", "γ/2π_MHz/T": 1.728, "Q_barn": 3.37, "natural_abundance_percent": 18.6, "tests_on_radicals": {"with pure d spin": "none", "with s-like spin": {"all_electron_a_in_HSE06_MHz": 511, "VASP's_error_percent": {"HSE06": 10, "r²SCAN": 10, "PBEsol": 12}}, "VASP's_error_in_b_in_HSE06_percent": -7}}, "⁸⁹Y": {"I": "1/2", "γ/2π_MHz/T": -2.095, "natural_abundance_percent": 100.0, "tests_on_radicals": {"with pure d spin": "none", "with s-like spin": {"all_electron_a_in_HSE06_MHz": -782, "VASP's_error_percent": {"HSE06": 3, "r²SCAN": 4, "PBEsol": 3}}, "VASP's_error_in_b_in_HSE06_percent": 8}}, "¹⁷O": {"I": "5/2", "γ/2π_MHz/T": -5.774, "Q_barn": -0.0256, "natural_abundance_percent": 0.038, "tests_on_radicals": {"with s-like spin": {"all_electron_a_in_HSE06_MHz": -275, "VASP's_error_percent": {"HSE06": 3, "r²SCAN": 15, "PBEsol": 6}}, "with pure p spin": {"all_electron_a_in_HSE06_MHz": -58.8, "VASP's_error_percent": {"HSE06": 5, "r²SCAN": 69, "PBEsol": 19}}, "VASP's_error_in_b_in_HSE06_percent": 2}}, "²⁷Al": {"I": "5/2", "γ/2π_MHz/T": 11.103, "Q_barn": 0.1466, "natural_abundance_percent": 100.0, "tests_on_radicals": {"with s-like spin": {"all_electron_a_in_HSE06_MHz": 640, "VASP's_error_percent": {"HSE06": -1, "r²SCAN": -5, "PBEsol": 0}}, "with pure p spin": {"all_electron_a_in_HSE06_MHz": -118, "VASP's_error_percent": {"HSE06": 4, "r²SCAN": 11, "PBEsol": -4}}, "VASP's_error_in_b_in_HSE06_percent": 0}}}, "about_the_shells": "No symmetry was imposed on the runs. The approximate point group has those of the crystal's operations that keep the nearby atoms within 0.07 Å (0.2 Å in a flexible network, if its bonds match), and the main spins and their couplings within 15%, in HSE06 or on a mesh if one was run. Spins and tensors are averaged over it, since the supercell and its k-point often have less symmetry than the defect. Where they split like nuclei by more than that, the group found is too low. A shell is the nuclei of one element that lie about as far from the defect's middle and whose principal values match within about 5% of the largest, by symmetry or by chance. Its values are their mean, and its place, neighbours and axis are those of one of them. Only the defect's own atoms, those with the most spin and the most strongly coupled are given, and none that lies nearly as close to the defect's image in the next cell. The values are for one frozen structure, whose spin can be gathered on fewer atoms than ESR finds. A real centre that hops or tunnels between like distortions shows their average, and one on another of the host's sites may differ.", "approximate_point_group": "C3", "shells": [{"nucleus": "¹⁷⁷Hf", "count": 1, "role": "the defect's own and the one with the most spin in HSE06", "place_Å": "0.00 0.00 1.41", "neighbours": "6 O at 2.04 to 2.14 Å", "spin_on_each_atom": {"HSE06": 0.521, "DD-PBE0": 0.535, "r²SCAN": 0.506, "PBEsol": 0.462}, "spin_in_its_sphere_in_HSE06": {"s": 0.005, "p": 0.003, "d": 0.492}, "isotropic_a_MHz": {"HSE06": 33.2, "DD-PBE0": 25.0, "r²SCAN": 51.2}, "axial_b_MHz": {"HSE06": 8.21, "DD-PBE0": 7.77, "r²SCAN": 5.62, "PBEsol": 10.5}, "principal_values_in_HSE06_MHz": [49.6, 25.0, 25.0], "axis_of_b_in_HSE06": "0.00 0.00 1.00"}, {"nucleus": "⁸⁹Y", "count": 1, "role": "the defect's own", "place_Å": "0.00 0.00 -1.41", "from_the_nearest_atom_with_the_most_spin_Å": 2.82, "neighbours": "6 O at 2.09 to 2.28 Å", "spin_on_each_atom": {"HSE06": 0.158, "DD-PBE0": 0.149, "r²SCAN": 0.169, "PBEsol": 0.183}, "spin_in_its_sphere_in_HSE06": {"s": 0.006, "p": 0.01, "d": 0.173, "f": 0.015}, "isotropic_a_MHz": {"HSE06": -14.0, "DD-PBE0": -13.3, "r²SCAN": -12.4, "PBEsol": -20.5}, "axial_b_MHz": {"HSE06": -1.11, "DD-PBE0": -1.05, "r²SCAN": -0.88, "PBEsol": -1.7}, "principal_values_in_HSE06_MHz": [-16.3, -12.9, -12.9], "axis_of_b_in_HSE06": "0.00 0.00 1.00"}, {"nucleus": "¹⁷O", "count": 3, "place_Å": "-1.70 0.02 0.11", "from_the_nearest_atom_with_the_most_spin_Å": 2.14, "neighbours": "2 Al at 1.83 to 1.85 Å, 1 Hf at 2.14 Å and 1 Y at 2.28 Å", "spin_on_each_atom": {"HSE06": 0.047, "DD-PBE0": 0.047, "r²SCAN": 0.048, "PBEsol": 0.048}, "spin_in_its_sphere_in_HSE06": {"s": 0.001, "p": 0.011}, "isotropic_a_MHz": {"HSE06": -6.25, "DD-PBE0": -6.23, "r²SCAN": -11.0, "PBEsol": -6.35}, "core's_part_of_a_in_HSE06_MHz": 2.03, "axial_b_MHz": {"HSE06": -3.97, "DD-PBE0": -3.98, "r²SCAN": -4.3, "PBEsol": -3.88}, "principal_values_in_HSE06_MHz": [-14.2, -2.47, -2.1], "axis_of_b_in_HSE06": "0.95 -0.05 -0.29", "quadrupole_coupling_eQVzz/h_MHz": {"HSE06": -3.33, "DD-PBE0": -3.35, "r²SCAN": -3.26, "PBEsol": -3.13}, "η_in_HSE06": 0.56}, {"nucleus": "²⁷Al", "count": 3, "place_Å": "0.01 2.86 0.93", "from_the_nearest_atom_with_the_most_spin_Å": 2.9, "neighbours": "6 O at 1.82 to 1.99 Å", "spin_on_each_atom": {"HSE06": 0.002, "DD-PBE0": 0.002, "r²SCAN": 0.002, "PBEsol": 0.003}, "spin_in_its_sphere_in_HSE06": {"s": 0.001, "d": 0.001}, "isotropic_a_MHz": {"HSE06": 6.56, "DD-PBE0": 6.04, "r²SCAN": 6.81, "PBEsol": 9.7}, "axial_b_MHz": {"HSE06": 0.44, "DD-PBE0": 0.45, "r²SCAN": 0.42, "PBEsol": 0.41}, "principal_values_in_HSE06_MHz": [7.44, 6.24, 6.02], "axis_of_b_in_HSE06": "-0.05 1.00 -0.01", "quadrupole_coupling_eQVzz/h_MHz": {"HSE06": 3.81, "DD-PBE0": 3.85, "r²SCAN": 3.64, "PBEsol": 3.63}, "η_in_HSE06": 0.56}, {"nucleus": "¹⁷O", "count": 3, "place_Å": "-0.81 1.66 2.28", "from_the_nearest_atom_with_the_most_spin_Å": 2.04, "neighbours": "3 Al at 1.84 to 1.98 Å and 1 Hf at 2.04 Å", "spin_on_each_atom": {"HSE06": 0.031, "DD-PBE0": 0.031, "r²SCAN": 0.03, "PBEsol": 0.03}, "spin_in_its_sphere_in_HSE06": {"p": 0.005}, "isotropic_a_MHz": {"HSE06": 0.83, "DD-PBE0": 0.67, "r²SCAN": -1.63, "PBEsol": 1.48}, "core's_part_of_a_in_HSE06_MHz": 1.17, "axial_b_MHz": {"HSE06": -2.54, "DD-PBE0": -2.59, "r²SCAN": -2.46, "PBEsol": -2.44}, "principal_values_in_HSE06_MHz": [-4.26, 3.49, 3.25], "axis_of_b_in_HSE06": "0.11 -0.23 0.97", "quadrupole_coupling_eQVzz/h_MHz": {"HSE06": 2.52, "DD-PBE0": 2.53, "r²SCAN": 2.47, "PBEsol": 2.4}, "η_in_HSE06": 0.9}, {"nucleus": "²⁷Al", "count": 3, "place_Å": "-0.01 2.78 3.59", "from_the_nearest_atom_with_the_most_spin_Å": 3.53, "neighbours": "6 O at 1.84 to 2.01 Å", "spin_on_each_atom": {"HSE06": 0.001, "DD-PBE0": 0.001, "r²SCAN": 0.001, "PBEsol": 0.001}, "isotropic_a_MHz": {"HSE06": 3.03, "DD-PBE0": 3.09, "r²SCAN": 2.61, "PBEsol": 2.22}, "axial_b_MHz": {"HSE06": 0.5, "DD-PBE0": 0.51, "r²SCAN": 0.48, "PBEsol": 0.48}, "principal_values_in_HSE06_MHz": [4.03, 2.57, 2.48], "axis_of_b_in_HSE06": "0.25 0.80 0.55", "quadrupole_coupling_eQVzz/h_MHz": {"HSE06": -3.96, "DD-PBE0": -4.01, "r²SCAN": -3.78, "PBEsol": -3.76}, "η_in_HSE06": 0.66}, {"nucleus": "¹⁷O", "count": 3, "place_Å": "0.92 1.37 4.40", "from_the_nearest_atom_with_the_most_spin_Å": 3.42, "neighbours": "4 Al at 1.86 to 1.99 Å", "spin_on_each_atom": {"HSE06": 0.007, "DD-PBE0": 0.007, "r²SCAN": 0.007, "PBEsol": 0.008}, "spin_in_its_sphere_in_HSE06": {"p": 0.001}, "isotropic_a_MHz": {"HSE06": -2.57, "DD-PBE0": -2.37, "r²SCAN": -2.97, "PBEsol": -4.07}, "core's_part_of_a_in_HSE06_MHz": 0.16, "axial_b_MHz": {"HSE06": -0.46, "DD-PBE0": -0.47, "r²SCAN": -0.58, "PBEsol": -0.42}, "principal_values_in_HSE06_MHz": [-3.48, -2.13, -2.08], "axis_of_b_in_HSE06": "0.33 0.61 0.72", "quadrupole_coupling_eQVzz/h_MHz": {"HSE06": 2.24, "DD-PBE0": 2.24, "r²SCAN": 2.13, "PBEsol": 2.09}, "η_in_HSE06": 0.44}, {"nucleus": "¹⁷O", "count": 3, "place_Å": "-1.09 1.63 -2.13", "from_the_nearest_atom_with_the_most_spin_Å": 4.05, "neighbours": "3 Al at 1.81 to 1.96 Å and 1 Y at 2.09 Å", "spin_on_each_atom": {"HSE06": 0.007, "DD-PBE0": 0.006, "r²SCAN": 0.008, "PBEsol": 0.009}, "spin_in_its_sphere_in_HSE06": {"p": 0.002}, "isotropic_a_MHz": {"HSE06": -1.57, "DD-PBE0": -1.59, "r²SCAN": -1.92, "PBEsol": -1.06}, "core's_part_of_a_in_HSE06_MHz": 0.35, "axial_b_MHz": {"HSE06": -0.83, "DD-PBE0": -0.79, "r²SCAN": -0.84, "PBEsol": -1.01}, "principal_values_in_HSE06_MHz": [-3.22, -0.78, -0.7], "axis_of_b_in_HSE06": "0.11 -0.18 0.98", "quadrupole_coupling_eQVzz/h_MHz": {"HSE06": 3.31, "DD-PBE0": 3.33, "r²SCAN": 3.32, "PBEsol": 3.22}, "η_in_HSE06": 0.75}], "agreement_between_methods": {"about": "Each is against HSE06. The overlap is 1 − Σ|s − s′|/Σ(|s| + |s′|) over all atoms, and is 1 where their spins are the same. The counts and the mean are over the shells above that have a principal value of 5 MHz or more in HSE06, and the mean is of the changes' sizes, in the principal value whose axis lies nearest to that of HSE06's largest.", "DD-PBE0": {"overlap_of_the_atoms'_spins": 0.98, "shells_with_the_same_sign_of_a": "4 of 4", "same_strongest_shell": true, "mean_change_in_the_largest_principal_value_percent": 8}, "r²SCAN": {"overlap_of_the_atoms'_spins": 0.98, "shells_with_the_same_sign_of_a": "4 of 4", "same_strongest_shell": true, "mean_change_in_the_largest_principal_value_percent": 20}, "PBEsol": {"overlap_of_the_atoms'_spins": 0.94, "shells_with_the_same_sign_of_a": "4 of 4", "same_strongest_shell": true, "mean_change_in_the_largest_principal_value_percent": 38}}, "host_crystal": {"space_group": "R-3c", "primitive_cell_Å": ["-4.7596 0.0000 0.0000", "2.3798 -4.1219 0.0000", "-2.3798 1.3740 4.3321"], "supercell_matrix": [[-2, -3, -1], [0, 2, -1], [3, 0, -1]], "nearest_image_Å": 12.7}, "run_times": ["a rough start in PBEsol or PBEsol+U, an HSE06 relaxation, and the couplings in HSE06 and then in the three other methods, in VASP (190 atoms): 2,753 s on 16 vCPUs (Intel Xeon)."]}